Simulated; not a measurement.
{"formula": "Bi2Fe4O9", "space_group": "Pbam", "property": "magnetic ordering temperature, exchange couplings and magnons", "method": {"name": "r²SCAN linear response, with a classical Monte Carlo", "program": "The DFT code and UppASD 6.0.2"}, "notes": ["These values belong to the calculated collinear order, which may well not be the real one, and another order would have others.", "The spins are turned slightly, with all the electrons free to relax, and the energy is mapped on E = −Σ J e·e over pairs of unit vectors, so a positive J favours parallel spins.", "The response leaves out the U with which the crystal was relaxed.", "The model leaves out anisotropy, which can hold a collinear order against a small gain.", "The Curie–Weiss temperature is much rougher than an ordering temperature, and can have the wrong sign where couplings compete.", "A coupling's neighbours are the number of such pairs that an atom of its first site has, on average.", "With the same couplings, quantum spins S would have mean-field and Curie–Weiss temperatures (S + 1)/S times as large as these classical ones.", "An element's sites are numbered as they come in the structure.", "The values leave out spin–orbit coupling.", "The remaining notes are on the crystal's structure and ground state.", "A non-collinear magnetic order, of which none was calculated, may be lower.", "In our tests on oxides, the gap in r²SCAN with a U missed measured ones by 0.5 eV on average, and was about as often too wide as too narrow.", "r²SCAN+U can choose the wrong magnetic order, or give one to a crystal that really has none."], "caution": "Some of these results are doubtful; see the notes after them.", "values": {"neel_temperature_K": null, "mean_field_temperature_K": null, "curie_weiss_temperature_K": -1130, "model_keeps_the_order": false, "magnon_bandwidth_meV": null, "mean_spins_with_what_they_induce_μB": {"Fe1": 4.8, "Fe2": 4.68}, "chief_couplings": [{"pair": "Fe1–Fe1", "distance_Å": 2.91, "neighbours": 1, "spins": "parallel", "J_meV": -11.2}, {"pair": "Fe1–Fe1", "distance_Å": 3.13, "neighbours": 1, "spins": "opposed", "J_meV": -8.0}, {"pair": "Fe1–Fe2", "distance_Å": 3.41, "neighbours": 2, "spins": "half opposed", "J_meV": -35.3}, {"pair": "Fe1–Fe2", "distance_Å": 3.47, "neighbours": 2, "spins": "opposed", "J_meV": -66.9}, {"pair": "Fe2–Fe2", "distance_Å": 3.65, "neighbours": 1, "spins": "opposed", "J_meV": -143.9}]}, "structure": {"cell": {"a": 8.034, "b": 8.462, "c": 6.036}, "sites": [["Bi", "4g", 0.1795, 0.3245, 0], ["Fe", "4e", 0, 0, 0.2592], ["Fe", "4h", 0.1474, 0.6638, 0.5], ["O", "2d", 0, 0.5, 0.5], ["O", "4g", 0.1504, 0.0692, 0], ["O", "4h", 0.1339, 0.0932, 0.5], ["O", "8i", 0.1304, 0.7939, 0.2415]], "relaxed_in": "r²SCAN+U (U = 2.5 eV on Fe)", "starting_structure": "a measured one from the Crystallography Open Database"}, "measured": ["The measured magnetic order is antiferromagnetic, in a noncollinear pattern, by neutron diffraction (quoted by Beauvois et al., arXiv:1909.09573, 2019).", "The measured Néel temperature is 238 K (quoted by Verseils et al., arXiv:2104.09384, 2021).", "A real order can be non-collinear, or repeat over a longer distance than any of the few arrangements that are calculated."], "ground_state": {"method": "r²SCAN+U", "program": "dft", "energy_above_hull_meV_per_atom": 0, "magnetic_order": "antiferromagnetic"}, "notes_on_the_results": {"notes": ["In this calculation it is an insulator. The moment on O4 (0.24 μB) counts as induced, and not as a spin. Induced moments are by Hirshfeld's partitioning.", "All of one atom's couplings add up to: Fe1 +140, Fe2 +280 meV. In such a sum each counts as positive where it favours this order. The model fades them out between 7 and 14 Å, and each sum is of the faded ones, though the chief couplings are given whole. In the model, parallel spins lie 249 meV per spin above this order, with the structure held.", "Cooled in UppASD, the model ends in a spiral or canted state, 9.9 meV per spin below this order. That gain is 8.8% of the cooled state's energy. In that state the Fe1–Fe2 pairs at 3.41 Å that are parallel in this order have a mean cosine of −0.46, and the Fe1–Fe2 pairs at 3.41 Å that are opposed in this order have a mean cosine of −0.46.", "In a classical Monte Carlo (UppASD) the cooled state orders at 304 K, against 930 K in mean field. Since that state isn't the collinear order that was calculated, neither of its temperatures is given as a value. Couplings from small turns may not hold so far from the calculated order, so they suggest only that turning some spins would lower it.", "The response is on a k-mesh of 36 points, with a smearing of 0.05 eV.", "For Cr, Mn, Fe and Ni, r²SCAN's couplings are usually too strong (judging by Alaei et al., arXiv:2504.15764). Classical spins order too low, which partly hides that in the temperature.", "The remaining notes are on the crystal's structure and ground state.", "In its magnetic order, a distortion shifts atoms by up to 0.01 Å, which is averaged out in the structure that is given."]}, "run_times": {"this_property": ["r²SCAN single point (60 atoms, 24 k-points, spin-polarised, light settings): 30 s on 16 vCPUs (AMD EPYC).", "r²SCAN single point with exchange couplings (60 atoms, 36 k-points, spin-polarised): 24 min on 60 vCPUs (Intel Xeon).", "UppASD, classical Heisenberg Monte Carlo temperature scan with the model's ground state (16 spins and 1,828 couplings per cell, supercells of some thousands of spins): 3.9 min on 2 vCPUs (AMD EPYC).", "Together these used 24 vCPU-hours."]}}